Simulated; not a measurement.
{"formula": "Sr2Pt(OH)8", "space_group": "P2_1/c", "property": "Bader charges", "method": {"name": "r²SCAN, with Bader's analysis of the density", "program": "our DFT code", "known_error": "In our tests on over 100 crystals, our DFT code's and VASP's mean charges of an element differed by 0.01 e in the median, and by about 0.3 e at most, in perchlorates, where our DFT code's match a calculation with all the electrons."}, "notes": ["Sites are numbered by element in the order of the structure's list, and are given only where an element's atoms differ by 0.05 e or more.", "A Bader charge is not an oxidation state: in a salt it's usually smaller, and in an alloy it also counts how the atoms share the space.", "Our own script averages the atoms' charges, and gives any maximum of the density on a bond between two like atoms of a non-metal or metalloid to those atoms.", "The values leave out spin–orbit coupling.", "The remaining notes are on the crystal's structure and ground state.", "In our tests on compounds of Rh, Ir, Pd, Pt or Au with oxygen or a halogen, the gap in r²SCAN was typically 30 to 50% narrower than HSE06's, which may itself be too wide."], "structure": {"cell": {"a": 5.973, "b": 11.013, "c": 5.987, "beta": 113.07}, "sites": [["Sr", "4e", 0.2726, 0.1277, 0.6049], ["Pt", "2a", 0, 0, 0], ["O", "4e", 0.0173, 0.1691, 0.8747], ["O", "4e", 0.118, 0.5616, 0.2478], ["O", "4e", 0.3471, 0.0263, 0.2354], ["O", "4e", 0.4423, 0.7298, 0.4725], ["H", "4e", 0.1471, 0.6924, 0.734], ["H", "4e", 0.2398, 0.6253, 0.3354], ["H", "4e", 0.3643, 0.7396, 0.0751], ["H", "4e", 0.4106, 0.0872, 0.1586]], "relaxed_in": "r²SCAN", "starting_structure": "a calculated one from the Materials Project"}, "values": {"mean_charges_e": {"Sr": 1.67, "Pt": 1.64, "O": -1.21, "H": 0.58}, "charges_of_unlike_sites_e": {"O1": -1.16, "O2": -1.2, "O3": -1.14, "O4": -1.32, "H1": 0.58, "H2": 0.62, "H3": 0.55, "H4": 0.58}, "mean_basin_volumes_Å3": {"Sr": 16.7, "Pt": 12.7, "O": 14.9, "H": 2.0}}, "ground_state": {"method": "r²SCAN", "program": "our DFT code", "energy_above_hull_meV_per_atom": 0, "magnetic_order": "none"}, "run_times": {"this_property": ["Our DFT code, r²SCAN single point with Bader charges (38 atoms, 126 k-points): 13 s on 16 vCPUs (AMD EPYC)."]}}